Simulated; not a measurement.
{"formula": "NbN", "space_group": "P-6m2", "property": "thermal expansion", "method": {"name": "the quasi-harmonic approximation to first order (Grüneisen's relation), by finite displacements in r²SCAN", "program": "The DFT code for the forces and stresses, with our own scripts for the phonons and their sums", "known_error": "In our test of r²SCAN on 24 metals, mostly elements, the mean coefficient near 300 K was typically 10% from the measured one, and nine in ten were within 27%, while along an axis r²SCAN and PBEsol differed by up to 7 × 10⁻⁶/K in seven metals, and by 17 in a layered one."}, "notes": ["The phonons are frozen waves at 8 special wavevectors, in supercells of up to 16 atoms, with the crystal pulled and pushed by up to 0.8%.", "The modes and the stiffness are kept as at 0 K, so above 300 K a real crystal's coefficient usually rises further than these do.", "The full quasi-harmonic approximation, which lets the crystal soften as it swells and here, as a simplification, takes each frequency as a straight line in the strain, is no surer than the first order.", "The listed modes are at the volume of 0 K, and their Grüneisen parameters are for pressure from all sides. A single mode's is less sure than a group's, above all at a low frequency.", "In a metal the axes are much less sure than their mean.", "Left out are defects, melting and other changes of phase, and any anharmonicity beyond the modes' shift with strain.", "A mean coefficient is over the directions, and at one temperature unless a range is named. The bulk moduli are Reuss's bound. Those at 0 and 300 K are the static lattice's at those temperatures' volumes, so they have only the softening that comes from swelling. The modes are grouped by frequency, and their Grüneisen parameters are weighted by heat capacity. Those, the thermal pressures and any compliances are at the volume of 0 K with zero-point motion, and the mean coefficient is the thermal pressure over three times the modulus there.", "Wavevectors q are in the reciprocal axes of the conventional cell.", "The remaining notes are on the crystal's structure and ground state.", "A real form can lie above another if it is made at high pressure or temperature. DFT can also misrank two forms, as r²SCAN puts rutile above anatase, and hcp Co above bcc."], "values": {"mean_linear_expansion_at_300_K_1e-6_per_K": 4.4, "expansion_by_axis_at_300_K_1e-6_per_K": {"a": 4.6, "b": 4.6, "c": 4.1}, "thermal_pressure_by_axis_at_300_K_MPa_per_K": {"a": 4.2, "b": 4.2, "c": 4.5}, "compliances_at_0_K_per_TPa": {"S11 + S12": 1.32, "S13": -0.22, "S33": 1.33}, "mean_linear_expansion_by_temperature_1e-6_per_K": {"100 K": 1.1, "200 K": 3.2, "300 K": 4.4, "400 K": 5.1, "500 K": 5.4, "700 K": 5.7, "1000 K": 5.9, "1300 K": 6.0}, "mean_linear_expansion_from_300_to_1000_K_1e-6_per_K": 5.5, "fully_quasi_harmonic_expansion_at_300_K_1e-6_per_K": 4.5, "mean_gruneisen_parameter_at_300_K": 1.54, "mean_frequency_by_half_of_the_modes_cm-1": {"lower": 262, "upper": 535}, "gruneisen_parameter_by_half_of_the_modes": {"lower": 1.4, "upper": 1.7}, "part_of_mean_expansion_by_half_of_the_modes_1e-6_per_K": {"lower": 2.4, "upper": 2.0}, "thermal_pressure_at_300_K_MPa_per_K": 4.3, "zero_point_swelling_percent_of_volume": 0.55, "volume_at_300_K_Å3_per_atom": 10.94, "density_at_300_K_g_per_cm3": 8.11, "static_bulk_modulus_GPa": 330, "bulk_modulus_at_0_K_GPa": 324, "bulk_modulus_at_300_K_GPa": 321, "heat_capacity_at_constant_pressure_at_300_K_J_per_K_mol_atoms": 18.5, "specific_heat_at_300_K_J_per_g_K": 0.346, "electrons_part_of_heat_capacity_J_per_K_mol_atoms": 0.1, "calculated_wavevectors": [{"at": "q = (0, 0, 1/8)", "percent_of_zone": 3.1, "modes_as_cm-1_and_gruneisen_parameter": [[74, 1.5], [74, 1.5], [141, 1.2], [510, 1.68], [510, 1.68], [570, 2.02]]}, {"at": "q = (1/4, 0, 1/8)", "percent_of_zone": 18.8, "modes_as_cm-1_and_gruneisen_parameter": [[169, 1.2], [191, 1.18], [265, 1.66], [511, 1.68], [533, 2.12], [556, 1.58]]}, {"at": "q = (1/2, 0, 1/8)", "percent_of_zone": 9.4, "modes_as_cm-1_and_gruneisen_parameter": [[236, 1.21], [250, 1.46], [349, 1.72], [501, 1.68], [523, 2.11], [568, 1.45]]}, {"at": "q = (1/4, 1/4, 1/8)", "percent_of_zone": 18.8, "modes_as_cm-1_and_gruneisen_parameter": [[250, 1.45], [257, 1.3], [326, 1.6], [521, 2.05], [532, 1.71], [547, 1.53]]}, {"at": "q = (0, 0, 3/8)", "percent_of_zone": 3.1, "modes_as_cm-1_and_gruneisen_parameter": [[186, 1.6], [186, 1.6], [354, 1.33], [468, 1.81], [468, 1.81], [610, 1.76]]}, {"at": "q = (1/4, 0, 3/8)", "percent_of_zone": 18.8, "modes_as_cm-1_and_gruneisen_parameter": [[224, 1.49], [255, 1.35], [339, 1.3], [490, 1.69], [526, 1.64], [570, 1.88]]}, {"at": "q = (1/2, 0, 3/8)", "percent_of_zone": 9.4, "modes_as_cm-1_and_gruneisen_parameter": [[259, 1.47], [315, 1.2], [319, 1.73], [519, 1.6], [550, 1.82], [576, 1.57]]}, {"at": "q = (1/4, 1/4, 3/8)", "percent_of_zone": 18.8, "modes_as_cm-1_and_gruneisen_parameter": [[269, 1.56], [300, 1.43], [320, 1.27], [534, 1.73], [543, 1.81], [558, 1.52]]}]}, "measured": ["Measured on NbN (hexagonal epsilon, P63/mmc): bulk modulus 373 GPa (ceramic, 300 K, ultrasonic measurements).", "Measured on NbN (hexagonal epsilon-NbN, P63/mmc): bulk modulus 373.3 GPa (ceramic, 300 K, ultrasonic interferometry).", "Measured on NbN (hexagonal): density 8.4 g/cm³.", "Measured on NbN (phase not stated): density 8.4 g/cm³ (298 K).", "Measured on NbN (cubic, Fm-3m): density 8.36 g/cm³ (theoretical (X-ray) density).", "Measured on NbN (phase not stated): heat capacity 43.35 J/(mol K) (298 K).", "Measured on NbN (phase not stated): heat capacity 38.99 J/(mol K) (298.15 K).", "Measured on NbN (cubic, Fm-3m): linear thermal expansion coefficient 10.1 10⁻⁶/K (293 to 1273 K).", "Measured on NbN (phase not stated): linear thermal expansion coefficient 10.1 10⁻⁶/K (293 to 543 K).", "Measured on NbN (fcc, Fm-3m): linear thermal expansion coefficient 10.1 10⁻⁶/K.", "Measured: volume 10.44 Å³/atom (diffraction)."], "structure": {"cell": {"a": 2.953, "c": 2.877}, "sites": [["Nb", "1a", 0, 0, 0], ["N", "1d", "1/3", "2/3", 0.5]], "relaxed_in": "r²SCAN", "starting_structure": "a calculated one from the Materials Project"}, "ground_state": {"method": "r²SCAN", "program": "dft", "energy_above_hull_meV_per_atom": 6, "magnetic_order": "none"}, "notes_on_the_results": {"notes": ["As a check, a set that samples the zone more coarsely (6 special wavevectors, in supercells of up to 12 atoms) gives a mean coefficient of 4.4 × 10⁻⁶/K and a mean Grüneisen parameter of 1.54. Along an axis the two sets' coefficients differ by up to 0.1 × 10⁻⁶/K. Both sets were chosen by the learned potentials PET-OMAD and PET-MAD, which give 5.7 and 2.8 × 10⁻⁶/K for the mean coefficient, on structures that the potentials relaxed and DFT didn't.", "In the coarser set of wavevectors, the Grüneisen parameters of the groups of modes differ by up to 0.01, and their mean frequencies by up to 1%.", "No mode at these wavevectors has a negative Grüneisen parameter.", "In DFT the crystal has no imaginary mode at the wavevectors that were calculated for these numbers, near the volume that zero-point motion gives it. The electrons are smeared by 0.25 eV, which can hide an instability that comes from states near the Fermi level. The crystal is stable throughout the zone in the learned potentials PET-OMAD, PET-MAD and PET-OMat, on structures that the potentials relaxed and DFT didn't.", "A separate calculation of its harmonic spectrum, by frozen waves, found no imaginary mode at its own wavevectors.", "The remaining notes are on the crystal's structure and ground state.", "The crystal lies 6 meV per atom above another structure of this formula, one built by analogy with a form of TaN, in space group P-62m."]}, "run_times": {"this_property": ["The learned potential PET-OMAD, relaxation, and quasi-harmonic phonons in supercells (2-atom unit cell): 23 s on 4 vCPUs (AMD EPYC).", "The learned potential PET-MAD, relaxation, and quasi-harmonic phonons in supercells (2-atom unit cell): 37 s on 4 vCPUs (AMD EPYC).", "The learned potential PET-OMat, relaxation, and quasi-harmonic phonons in supercells (2-atom unit cell): 25 s on 4 vCPUs (AMD EPYC).", "r²SCAN single point, 14 runs: from 9 s (4 atoms, 605 k-points) to 14 s (2 atoms, 23×23×23 k-mesh) on 4 vCPUs (AMD EPYC), summing to 2.6 min.", "r²SCAN single point, 116 runs: from 6 s (12 atoms, 220 k-points) to 33 s (16 atoms, 180 k-points) on 16 vCPUs (AMD EPYC), summing to 29 min.", "Together these used 7.9 vCPU-hours."]}}